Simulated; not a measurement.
{"formula": "Ba2AuAl4Si3", "space_group": "P-4m2", "property": "optical response and colour of a metal", "method": {"name": "r²SCAN", "program": "dft", "known_error": "In our tests on 21 metals, its reflectance near 633 nm missed the measured one by 4 percentage points in the median, but by 19 to 28 in copper, TiN and AuAl₂, and in an earlier test by 38 in VN."}, "notes": ["The spectrum is that of independent particles, without local fields or spin–orbit coupling. The free electrons' damping isn't calculated, but taken as 0.1 eV. The transitions between bands are smeared by 0.1 eV, and their lifetimes, which would smooth peaks and dips, are left out.", "A reflectance is a flat surface's at normal incidence, and the colour is that of its mirror reflection in daylight. They and ε are means over polarisations. The film is free-standing and has that mean ε, and the sunlight is AM1.5G. The sphere is far smaller than the wavelength, and a value for a range is a mean over photon energy. The dip is the lowest clear local minimum from 390 to 750 nm, and its place is only rough.", "The lowest plasmon is taken as the first energy at which ε₁ rises through zero with an ε₂ under 2, or under 5 if that zero is sharp. The strongest peak of energy loss can lie far higher. Over 8 eV ε₁ often grazes zero, so the plasmon can be many eV wide, and another zero could have counted. Its energy hasn't been tested against measurement."], "values": {"unscreened_plasma_energy_of_free_electrons_eV": 3.52, "least_unscreened_plasma_energy_over_polarisations_eV": 1.41, "polarisation_of_plasmon_and_onset": "across c", "lowest_plasmon_eV": 12.58, "interband_onset_eV": null, "reflectance_percent": {"450 nm": 54, "550 nm": 54, "633 nm": 56, "650 nm": 56}, "permittivity_at_633_nm": {"ε1": -0.59, "ε2": 21}, "dip_in_reflectance": {"wavelength_nm": 490, "reflectance_percent": 52}, "interband_ε2": {"0.5 eV": 64, "0.75 eV": 32, "1 eV": 28, "1.25 eV": 27, "1.5 eV": 27, "2 eV": 20, "3 eV": 17, "5 eV": 6.5}, "plasmonic_quality_−ε1/ε2_at_633_nm": 0.03, "colour_CIELAB": {"L*": 79, "a*": 1, "b*": 1, "C*": 1}, "sunlight_absorbed_by_an_opaque_piece_percent": 41, "daylight_through_a_10_nm_film_percent": 23, "width_of_hyperbolic_range_eV": 0.18, "absorption_of_a_small_sphere_in_water_um2_per_um3": {"400 to 700 nm": 14, "700 to 1350 nm": 4.6}, "mean_interband_ε2_from_800_to_2500_nm": 32}, "structure": {"cell": {"a": 4.579, "c": 10.486}, "sites": [["Ba", "2g", 0, 0.5, 0.2471], ["Au", "1a", 0, 0, 0], ["Al", "1c", 0.5, 0.5, 0.5], ["Al", "1d", 0, 0, 0.5], ["Al", "2g", 0, 0.5, 0.881], ["Si", "1b", 0.5, 0.5, 0], ["Si", "2g", 0, 0.5, 0.6226]], "relaxed_in": "r²SCAN", "starting_structure": "a calculated one from the Alexandria database"}, "ground_state": {"method": "r²SCAN", "program": "dft", "energy_above_hull_meV_per_atom": 90, "magnetic_order": "none"}, "notes_on_the_results": {"notes": ["The free electrons' plasma energy is 3.52 eV (4.2 across c and 1.4 along c). The plasmon is given for light polarised across c, where the crystal conducts best. With the transitions between bands, the lowest plasmon lies at 12.58 eV, where that polarisation's ε₁ rises through zero and ε₂, with the free electrons' part, is 0.43.", "For light polarised across c, the ε₂ of the transitions between bands is already over 1 at 0.3 eV, the lowest energy that is looked at, so no onset is given. A clear window, in which it stays under 1 just above the plasmon, is looked for only where the plasmon lies under 5 eV.", "At 633 nm, by axis, ε is −3.7 + 20i across c and 5.6 + 23i along c. Depending on the polarisation, it reflects 57% across c and 53% along c, a contrast of 5 points by the unrounded values.", "The absorption of a small sphere of it in water has no strong, clear peak between 0.5 and 5 eV, but rises to 80 μm² per μm³ by 5 eV. The sphere's plasmon needs ε₁ near −3.5 and a small ε₂.", "From 0.52 eV to 0.70 eV the crystal is hyperbolic: ε₁ is negative for one polarisation and positive for another, and in both larger in size than ε₂. The loss matters least at 0.56 eV, where ε is −81 + 77i across c and 21 + 18i along c. Its lower end is set by the positive ε₁, and just beyond it ε is 19 + 19i along c. Its upper end is set by the negative ε₁, and just beyond it ε is −48 + 48i across c."]}, "run_times": {"this_property": ["r²SCAN single point with independent-particle optics (10 atoms, 294 k-points, 147-point k-mesh for the optics, 106 bands, k·p interpolation between the k-points): 67 s on 4 vCPUs (AMD EPYC)."]}}